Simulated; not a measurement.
{"formula": "La8CoRhPt2", "space_group": "P2/m", "property": "magnetic ground state among collinear orders", "method": {"name": "r²SCAN", "program": "dft", "known_error": "On metals of V to Ni other than oxides and halides in our tests, it told rightly whether a magnet has a net moment or is an antiferromagnet in 82 of 96, made strong magnets' net moments 14% too large on average, and gave moments to 13 of 22 that have no magnetic order. Its competing phases and elements may have used any of our builds. Put on one zero, their energies agreed within 0.13 meV per atom in nine of ten, but about one magnetic run in fifty ended in another state."}, "notes": ["The values leave out spin–orbit coupling.", "r²SCAN puts the magnetic metals Cr, Fe and Co too low in energy beside many of their compounds, so one that has been made can seem unstable, most of all where that element is among its competing phases."], "structure": {"cell": {"a": 6.458, "b": 8.645, "c": 6.961, "beta": 91.27}, "sites": [["La", "2m", 0.3718, 0, 0.2487], ["La", "2n", 0.3807, 0.5, 0.2495], ["La", "4o", 0.1261, 0.2408, 0.776], ["Co", "1a", 0, 0, 0], ["Rh", "1b", 0, 0.5, 0], ["Pt", "2l", 0.5, 0.2498, 0.5]], "relaxed_in": "r²SCAN", "starting_structure": "a calculated one from the Alexandria database"}, "values": {"magnetic_order": "none", "kind_of_order_is_decided_in_this_method": true, "net_moment_μB_per_formula_unit": 0.0}, "ground_state": {"method": "r²SCAN", "program": "dft", "energy_above_hull_meV_per_atom": 86}, "notes_on_the_results": {"notes": ["No lower state came from starting with parallel or opposed spins. The first, coarse run had moments, which died in the relaxation."]}}